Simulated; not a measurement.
{"formula": "VSe2", "space_group": "P2_1/m", "property": "the elastic constants, and the bulk, shear and Young's moduli", "method": {"name": "small strains, starting from the crystal as relaxed in revPBE", "program": "our DFT code", "run_in": "revPBE", "as_run": ["Our DFT code strained the relaxed crystal, in revPBE."], "by_quantity": ["elastic constant C₁₁, elastic constant C₁₂, elastic constant C₁₃, elastic constant C₃₃, elastic constant C₄₄, elastic constant C₆₆: revPBE; from a calculation that gave no moduli"], "in_general": "The cell is strained slightly along each independent direction, its atoms are relaxed, and the elastic constants are read from the stresses, in the ground state's own method and magnetic order. The moduli are Hill's means for a dense polycrystal at 0 K. They say how a perfect crystal gives at first, and nothing of when it yields or breaks. Our DFT code, VASP or ABINIT gives the forces and stresses, and our own scripts fit the constants to them. Outside our DFT code they also relax the atoms, and they correct VASP's stress for its cutoff.", "caveats": ["The ground state's runs didn't search the filling of the open d or f shell, so a state of lower energy, perhaps with a gap, may have been missed."]}, "notes": ["Our DFT code strained the relaxed crystal, in revPBE."], "caution": "Some of these results are doubtful; see the notes after them.", "values": {"bulk_modulus_in_GPa": null, "shear_modulus_in_GPa": null, "Young's_modulus_in_GPa": null}, "structure": {"cell": {"a": 5.883, "b": 3.38, "c": 9.418, "beta": 101.26}, "sites": [["V", "2e", 0.2368, 0.25, 0.4992], ["Se", "2e", 0.6347, 0.25, 0.6664], ["Se", "2e", 0.8608, 0.25, 0.3251]], "relaxed_in": "revPBE", "starting_structure": "a calculated one from the Materials Project"}, "notes_on_the_results": {"notes": ["Elastic constants in GPa (atoms relaxed under strains of about 2%, x along a and y in the plane of a and b): C₁₁ = 65.7, C₁₂ = 13.6, C₁₃ = 0.1, C₂₂ = 65.2, C₂₃ = 0.1, C₃₃ = 0.3, C₄₄ = 0.0, C₅₅ = 0.0, C₆₆ = 29.1, C₁₅ = 0.0, C₂₅ = 0.1, C₃₅ = 0.0, C₄₆ = 0.0.", "No moduli are given, since the strain ε₃ costs too little to tell whether the crystal is mechanically stable."], "on_the_method": {"caveats": ["Its layers, chains or molecules are all but unbound in this functional, so its volume probably depends on where the relaxation stopped."]}}, "run_times": {"this_calculation": ["Our DFT code, revPBE relaxation in a fixed cell for the elastic constants, 9 runs (12 atoms, 480 k-points, spin-polarised): from 66 s (3 steps) to 8.8 min (4 steps) on 16 vCPUs, summing to 34 min."]}}